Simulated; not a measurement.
{"formula": "V2CrCoIr2Al2", "space_group": "P-4m2", "property": "Mössbauer parameters", "of": {"nucleus": "193Ir"}, "method": {"name": "r²SCAN", "program": "dft", "known_error": "These runs use the DFT code's usual PAW data, as the ground state did."}, "notes": ["The hyperfine field rests on the calculated magnetic order, leaves out its orbital and dipolar parts, which can be as large, and isn't given as a value. It has hardly been tested at this nucleus, and may be several times off.", "Spin–orbit coupling is left out, which can move the gradients at and beside Ir. In our tests it moved some heavy elements' by next to nothing, and Bi's in Bi₂Se₃ by over half.", "The gradients are those of the magnetic state, whose order, uneven filling of the orbitals or slight distortion can give a site a gradient or an asymmetry that the structure's symmetry forbids.", "The remaining notes are on the crystal's structure and ground state.", "r²SCAN puts the magnetic metals Cr, Fe and Co too low in energy beside many of their compounds, so one that has been made can seem unstable, most of all where that element is among its competing phases.", "r²SCAN can give a metal moments that are too large, or that the real one lacks, and can choose the wrong order."], "values": {"sites": {"Ir1": {"isomer_shift_mm_per_s": 1.16, "quadrupole_splitting_mm_per_s": 0.35, "Vzz_1e21_V_per_m2": 2.3, "asymmetry": 0, "Vzz_axis": "along c", "contact_hyperfine_field_T": null}, "Ir2": {"isomer_shift_mm_per_s": 1.06, "quadrupole_splitting_mm_per_s": -0.17, "Vzz_1e21_V_per_m2": -1.07, "asymmetry": 0, "Vzz_axis": "along c", "contact_hyperfine_field_T": null}}, "mean_isomer_shift_mm_per_s": 1.11}, "structure": {"cell": {"a": 4.191, "c": 5.963}, "sites": [["V", "2g", 0, 0.5, 0.2452], ["Cr", "1a", 0, 0, 0], ["Co", "1c", 0.5, 0.5, 0.5], ["Ir", "1b", 0.5, 0.5, 0], ["Ir", "1d", 0, 0, 0.5], ["Al", "2g", 0, 0.5, 0.7397]], "relaxed_in": "r²SCAN", "starting_structure": "a calculated one from the Open Quantum Materials Database"}, "ground_state": {"method": "r²SCAN", "program": "dft", "energy_above_hull_meV_per_atom": 13, "magnetic_order": "ferrimagnetic"}, "notes_on_the_results": {"notes": ["The parameters are for atoms at rest. Velocities are for the γ ray of 73 keV. The splitting has the sign of eQVzz, for the ground level's tabulated quadrupole moment Q of +751 mb (Stone, IAEA, INDC(NDS)-0833, 2021). A site's number counts its element's sites in the structure's order.", "At Ir1 the calculation gives a contact hyperfine field of +22.8 T, counted as positive along the crystal's net spin moment.", "At Ir2 the calculation gives a contact hyperfine field of +7.4 T, counted as positive along the crystal's net spin moment.", "By Löwdin's projections in the DFT code, Ir1's d orbitals hold 7.99 electrons, and dxy + dx²−y² − (dxz + dyz)/2 − dz² is −0.05, with z along the axis of Vzz; Ir2's d orbitals hold 8.07 electrons, and dxy + dx²−y² − (dxz + dyz)/2 − dz² is +0.05, with z along the axis of Vzz. These counts move charge from anions to cations, so they compare only between sites with like neighbours, and to about 0.03 electron. A positive imbalance makes Vzz more positive, but uneven p orbitals, which aren't counted, often outweigh it.", "The isomer shift is against Ir metal, from the density at the nucleus by a straight line that is fitted to the measured shifts of 7 sites. So few sites make the known error itself unsure, and five of them are complex ions, which we calculated in salts of our own choice."]}, "run_times": {"this_property": ["r²SCAN single point with electric field gradients (8 atoms, 3,872 k-points, spin-polarised): 5.2 min on 4 vCPUs (Intel Xeon).", "r²SCAN single point with electric field gradients on a coarser k-mesh as a check (8 atoms, 1,694 k-points, spin-polarised): 2.2 min on 4 vCPUs (Intel Xeon).", "r²SCAN single point (8 atoms, 810 k-points, spin-polarised): 1.9 min on 4 vCPUs (AMD EPYC).", "Together these used 37 vCPU-minutes."]}}